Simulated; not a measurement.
{"series": "β-Hydride elimination from nPr in Zr(nPr)Z3, in the gas", "what_changes": "the ligand Z, which stays", "about": "These values are gathered from the members' own records, and the series may have further members that aren't given here. A pair of members is compared in the methods that have both. The methods disagree on it if two put it in opposite orders, each by more than any stated margin, and it's otherwise too close to tell if one is within that margin. Signs are counted likewise. A percentage is null where the mean size is within the margin. Agreement between methods doesn't show that they're right.", "quantities": [{"quantity": "the reaction's enthalpy at 298 K, in kJ/mol", "methods_and_checks": ["Single points, in Gaussian bases, on PBE0-D3(BJ) structures, with shared vibrational and spin–orbit terms. CCSD(T) is in a triple-zeta basis, with MP2's correction to quadruple zeta. A member may never have been made. The check that follows covers only the members that are marked as within it. On 16 measured enthalpies of reductive elimination (of H2, CH4, SiH4 or a halogen, mostly from groups 13 and 14), ωB97M-V is off by a mean of 11 kJ/mol (3.7%), and passes the marks that were set beforehand."], "members": [{"member": "Zr(nPr)4 (Z = nPr, propyl)", "ωB97M-V": 111.1, "PBE0-D3(BJ)": 120.5, "r²SCAN-D4": 114.4, "ωB97M(2)": 112.6, "CCSD(T)": 111.2}, {"member": "Zr(nPr)Cl3 (Z = Cl)", "ωB97M-V": 129.4, "PBE0-D3(BJ)": 143.8, "r²SCAN-D4": 138.2, "ωB97M(2)": 133.7, "CCSD(T)": 129.7}, {"member": "Zr(nPr)(NMe2)3 (Z = NMe2, dimethylamido)", "ωB97M-V": 104.4, "PBE0-D3(BJ)": 117.3, "r²SCAN-D4": 108.7, "ωB97M(2)": 106.0, "CCSD(T)": 104.7}, {"member": "Zr(nPr)(OMe)3 (Z = OMe, methoxo)", "ωB97M-V": 103.2, "PBE0-D3(BJ)": 117.3, "r²SCAN-D4": 111.4, "ωB97M(2)": 106.4, "CCSD(T)": 105.5}], "agreement": {"margin": 4.0, "all methods": {"on_each_member's_sign": {"agree": 4, "disagree": 0}, "on_each_pair's_order": {"agree": 3, "disagree": 0, "too_close_to_tell": 3}}, "PBE0-D3(BJ) against ωB97M-V": {"on_each_member's_sign": {"agree": 4, "disagree": 0}, "on_each_pair's_order": {"agree": 3, "disagree": 0, "too_close_to_tell": 3}, "mean_difference": 12.7, "mean_absolute_difference_as_percent_of_the_mean_size": 11.3, "mean_absolute_difference_in_changes_between_members_as_percent_of_their_mean_size": 19.0}, "r²SCAN-D4 against ωB97M-V": {"on_each_member's_sign": {"agree": 4, "disagree": 0}, "on_each_pair's_order": {"agree": 4, "disagree": 0, "too_close_to_tell": 2}, "mean_difference": 6.15, "mean_absolute_difference_as_percent_of_the_mean_size": 5.5, "mean_absolute_difference_in_changes_between_members_as_percent_of_their_mean_size": 23.9}, "ωB97M(2) against ωB97M-V": {"on_each_member's_sign": {"agree": 4, "disagree": 0}, "on_each_pair's_order": {"agree": 5, "disagree": 0, "too_close_to_tell": 1}, "mean_difference": 2.65, "mean_absolute_difference_as_percent_of_the_mean_size": 2.4, "mean_absolute_difference_in_changes_between_members_as_percent_of_their_mean_size": 11.7}, "CCSD(T) against ωB97M-V": {"on_each_member's_sign": {"agree": 4, "disagree": 0}, "on_each_pair's_order": {"agree": 5, "disagree": 0, "too_close_to_tell": 1}, "mean_difference": 0.75, "mean_absolute_difference_as_percent_of_the_mean_size": 0.7, "mean_absolute_difference_in_changes_between_members_as_percent_of_their_mean_size": 7.7}}}, {"quantity": "the saddle point's enthalpy over the separate reactants at 298 K, in kJ/mol", "methods_and_checks": ["Single points, in Gaussian bases, on PBE0-D3(BJ) structures, with shared vibrational and spin–orbit terms. CCSD(T) is in a triple-zeta basis, with MP2's correction to quadruple zeta. A member may never have been made. The check that follows covers only the members that are marked as within it. A check on 9 measured activation energies (of β-hydride elimination from alkyls of B, Al and Ga, and of the decay of SiH4, Si2H6 and GeH4) missed its marks, as only 5 gave a saddle in PBE0. With ωB97M-V added for such saddles, 9 of the same cases give one, and ωB97M-V is off by a mean of 10 kJ/mol (6.3%), and most on Si2H6, whose saddle lies under its products. Its changes between like molecules are 83% off, and too few are clear for a verdict."], "members": [{"member": "Zr(nPr)4 (Z = nPr, propyl)", "note": "PBE0-D3(BJ) gave no saddle here that could be followed down to both sides, so for this barrier the structures and vibrations of the saddle and the reactants are ωB97M-V's. In enthalpy the saddle lies below the separate products, so parting those takes more than this barrier.", "ωB97M-V": 87.2, "PBE0-D3(BJ)": 93.9, "r²SCAN-D4": 87.7, "ωB97M(2)": 87.4, "CCSD(T)": 87.4}, {"member": "Zr(nPr)Cl3 (Z = Cl)", "note": "In enthalpy the saddle lies below the separate products, so parting those takes more than this barrier.", "ωB97M-V": 105.7, "PBE0-D3(BJ)": 109.0, "r²SCAN-D4": 104.8, "ωB97M(2)": 108.9, "CCSD(T)": 107.5}, {"member": "Zr(nPr)(NMe2)3 (Z = NMe2, dimethylamido)", "ωB97M-V": 127.6, "PBE0-D3(BJ)": 127.4, "r²SCAN-D4": 119.8, "ωB97M(2)": 129.3, "CCSD(T)": 128.3}, {"member": "Zr(nPr)(OMe)3 (Z = OMe, methoxo)", "ωB97M-V": 125.7, "PBE0-D3(BJ)": 126.4, "r²SCAN-D4": 116.3, "ωB97M(2)": 129.2, "CCSD(T)": 129.2}], "agreement": {"margin": 4.0, "all methods": {"on_each_member's_sign": {"agree": 4, "disagree": 0}, "on_each_pair's_order": {"agree": 5, "disagree": 0, "too_close_to_tell": 1}}, "PBE0-D3(BJ) against ωB97M-V": {"on_each_member's_sign": {"agree": 4, "disagree": 0}, "on_each_pair's_order": {"agree": 5, "disagree": 0, "too_close_to_tell": 1}, "mean_difference": 2.63, "mean_absolute_difference_as_percent_of_the_mean_size": 2.4, "mean_absolute_difference_in_changes_between_members_as_percent_of_their_mean_size": 16.5}, "r²SCAN-D4 against ωB97M-V": {"on_each_member's_sign": {"agree": 4, "disagree": 0}, "on_each_pair's_order": {"agree": 5, "disagree": 0, "too_close_to_tell": 1}, "mean_difference": -4.4, "mean_absolute_difference_as_percent_of_the_mean_size": 4.2, "mean_absolute_difference_in_changes_between_members_as_percent_of_their_mean_size": 25.9}, "ωB97M(2) against ωB97M-V": {"on_each_member's_sign": {"agree": 4, "disagree": 0}, "on_each_pair's_order": {"agree": 5, "disagree": 0, "too_close_to_tell": 1}, "mean_difference": 2.15, "mean_absolute_difference_as_percent_of_the_mean_size": 1.9, "mean_absolute_difference_in_changes_between_members_as_percent_of_their_mean_size": 8.1}, "CCSD(T) against ωB97M-V": {"on_each_member's_sign": {"agree": 4, "disagree": 0}, "on_each_pair's_order": {"agree": 5, "disagree": 0, "too_close_to_tell": 1}, "mean_difference": 1.55, "mean_absolute_difference_as_percent_of_the_mean_size": 1.4, "mean_absolute_difference_in_changes_between_members_as_percent_of_their_mean_size": 7.8}}}]}